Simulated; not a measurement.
{"formula": "RbCuCl3", "space_group": "C2/c", "property": "Bader charges", "method": {"name": "r²SCAN+U+rVV10 (U = 3 eV on Cu), with Bader's analysis of the density", "program": "our DFT code", "known_error": "In our tests on over 100 crystals, our DFT code's and VASP's mean charges of an element differed by 0.01 e in the median, and by about 0.3 e at most, in perchlorates, where our DFT code's match a calculation with all the electrons."}, "notes": ["Sites are numbered by element in the order of the structure's list, and are given only where an element's atoms differ by 0.05 e or more.", "A Bader charge is not an oxidation state: in a salt it's usually smaller, and in an alloy it also counts how the atoms share the space.", "Our own script averages the atoms' charges, and gives any maximum of the density on a bond between two like atoms of a non-metal or metalloid to those atoms.", "The remaining notes are on the crystal's structure and ground state.", "In our tests on five chlorides and bromides, the gap in r²SCAN with a U was up to 1.5 eV too narrow.", "r²SCAN+U+rVV10 can choose the wrong magnetic order, or give one to a crystal that really has none.", "With a U, an order of the d orbitals can distort a crystal far more than it really does."], "values": {"mean_charges_e": {"Rb": 0.88, "Cu": 1.01, "Cl": -0.63}, "charges_of_unlike_sites_e": {"Cl1": -0.59, "Cl2": -0.65}, "mean_basin_volumes_Å3": {"Rb": 27.4, "Cu": 10.5, "Cl": 28.5}}, "structure": {"cell": {"a": 6.92, "b": 11.737, "c": 6.075, "beta": 90.17}, "sites": [["Rb", "4e", 0, 0.336, 0.25], ["Cu", "4a", 0, 0, 0], ["Cl", "4e", 0, 0.8469, 0.25], ["Cl", "8f", 0.2457, 0.0847, 0.1951]], "relaxed_in": "r²SCAN+U+rVV10 (U = 3 eV on Cu)", "starting_structure": "a calculated one from the Materials Project"}, "ground_state": {"method": "r²SCAN+U+rVV10", "program": "our DFT code", "energy_above_hull_meV_per_atom": 0, "magnetic_order": "antiferromagnetic"}, "notes_on_the_results": {"notes": ["The remaining notes are on the crystal's structure and ground state.", "The crystal's relaxation began in space group P6_3/mmc with 10 atoms in the primitive cell, and didn't keep that symmetry."]}, "run_times": {"this_property": ["Our DFT code, r²SCAN+U+rVV10 single point with Bader charges (20 atoms, 72 k-points, spin-polarised): 41 s on 16 vCPUs (AMD EPYC)."]}}